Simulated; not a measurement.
{"material": "Hf₅Ge₃ on InGaP₂(001)", "family": "metallic compounds on III–V and II–VI semiconductors", "design": {"semiconductor": "InGaP2", "face": "(001)", "contact": "Hf5Ge3"}, "name": "Hf₅Ge₃ on InGaP₂(001)", "semiconductor": "InGaP2", "semiconductor_face": "(001)", "contact": "Hf5Ge3", "contact_structure": "Mn₅Si₃ type", "contact_space_group": "P6_3/mcm", "spin": "none, so any magnetic order is left out", "terminating_element": null, "segregated_element": null, "method": "Periodic cells of alternating semiconductor and contact, each with two interfaces and its own orientation of the contact, which takes the strain. The learned potential PET-MAD chose each cell's endings and arrangement. Our DFT code then relaxed all but the semiconductor's middle in r²SCAN (PAW, 480 eV). A barrier joins r²SCAN's Fermi level to the bulk's HSE06 band edges through the electrostatic potential in that middle, with spin–orbit coupling in the valence edge. It and the interface energy are means of the cell's two interfaces. The interface energy is against the bulk semiconductor and the strained contact, whose strain energy is the learned potential's, at the chemical potentials given, which are in the middle of any range that is left free, and against the pure element for any added atoms. That with no reservoir has each cell at the potentials that favour it least, of those that the two crystals allow with the difference between the two mixed elements held as given. A relaxation has settled once its forces are under 0.12 eV/Å and the next step promises under 0.03 eV, or once they are under 0.35 eV/Å and two steps have gained under 0.03 eV.", "check_against_measurements": {"summary": "This method failed its comparison with measurements on such contacts. Against 47 published barriers of cleanly laid contacts on III–V crystals, nearly all pure metals and two on an antimony-covered face, it was 0.30 eV off (root mean square), and 0.19 eV too low on average. The difference between two contacts on one crystal was 0.22 eV off, which is worse than the 0.17 eV of predicting none, though the difference between two semiconductors under one metal did beat that. These compounds, the ordered alloys and interface energies are unchecked. So these values are this method's, and aren't known to be a real contact's.", "properties": {}}, "notes": ["every interface is clean and at 0 K; the search lets the outer 3 to 4 Å of each crystal mix, which for a reactive metal can take up most or all of the contact, as that may be only 11 Å thick", "the search is short and can miss the lowest arrangement, and the barriers have no image lowering or band bending", "the k-mesh is shifted to leave out the zone's centre, so states at a band's very edge aren't sampled; a negative barrier means that the Fermi level lies in the band, and its size is rough", "VASP supplied the band edges' small steps from the k-mesh to the true extrema, and the spin–orbit shift", "the two mixed elements' chemical potentials differ as the energies of formation of InP and GaP do, or as nearly as the contact allows", "InGaP₂ is an ordered crystal, which stands for the alloy with equal parts"], "caution": "Some of these results are doubtful; see the notes after them.", "electron_barrier_eV": 0.87, "hole_barrier_eV": 0.87, "hse06_band_gap_eV": 1.73, "interface_energy_J_per_m2": -0.02, "interface_energy_with_no_reservoir_J_per_m2": 0.41, "values_are": "means over the cells", "cells_without_a_result": 0, "barrier_standard_error_eV": 0.25, "barrier_standard_error_is": "from the difference between a cell's two interfaces", "chemical_potentials_against_the_elements_eV": {"In": -0.35, "Ga": -0.64, "P": -0.35, "Hf": -0.59, "Ge": -0.98}, "cells": [{"contact_face": "(10-10)", "contact_strains_percent": [6.7, 2.3], "area_angstrom2": 96.1, "formula": "Ga24Ge23Hf44In25P54", "electron_barrier_eV": 0.87, "hole_barrier_eV": 0.87, "interface_energy_J_per_m2": -0.02, "rough_electron_barriers_at_the_semiconductors_upper_and_lower_faces_from_the_field_in_its_middle_eV": [0.62, 1.12], "k_mesh": [6, 2, 1], "largest_force_eV_per_angstrom": 0.079, "relaxation_settled": true, "thickest_mixed_layer_angstrom": 0.5, "contact_atoms": 67, "contact_atoms_over_3.6_angstrom_from_the_semiconductors": 40, "structure_from_the_learned_potential": {"lattice_angstrom": [[4.002, 4.002, 0.0], [-12.006, 12.006, 0.0], [2.631, -5.908, 38.095]], "species": ["Ge", "Ge", "Ge", "Ge", "Hf", "Hf", "Hf", "Hf", "Hf", "Hf", "Hf", "Hf", "P", "P", "P", "Hf", "Hf", "Hf", "Hf", "Ge", "P", "P", "P", "In", "In", "In", "In", "In", "In", "In", "P", "P", "P", "P", "P", "P", "Ga", "Ga", "Ga", "Ga", "Ga", "Ga", "P", "P", "P", "P", "P", "P", "In", "In", "In", "In", "In", "In", "P", "P", "P", "P", "P", "P", "Ga", "Ga", "Ga", "Ga", "Ga", "Ga", "P", "P", "P", "P", "P", "P", "In", "In", "In", "In", "In", "In", "P", "P", "P", "P", "P", "P", "Ga", "Ga", "Ga", "Ga", "Ga", "Ga", "P", "P", "P", "P", "P", "P", "In", "In", "In", "In", "In", "In", "P", "P", "P", "P", "P", "P", "Ga", "Ga", "Ga", "Ga", "Ga", "Ga", "P", "P", "P", "P", "Hf", "Hf", "Ge", "Hf", "Ge", "Hf", "P", "P", "Hf", "Hf", "Hf", "Hf", "Hf", "Hf", "Hf", "Hf", "Ge", "Ge", "Ge", "Ge", "Ge", "Ge", "Ge", "Ge", "Hf", "Hf", "Hf", "Hf", "Hf", "Hf", "Hf", "Hf", "Ge", "Ge", "Hf", "Hf", "Hf", "Hf", "Ge", "Ge", "Hf", "Hf", "Hf", "Hf", "Hf", "Hf", "Hf", "Hf", "Ge", "Ge", "Ge", "Ge"], "cartesian_positions_angstrom": [[-5.336, 7.07, -15.132], [-6.934, 12.637, -15.102], [-0.966, 6.638, -15.057], [0.655, 1.029, -15.034], [-4.118, 11.863, -14.797], [-6.111, 9.853, -14.777], [1.818, 5.834, -14.63], [-0.198, 3.836, -14.567], [-9.326, 11.072, -14.135], [-8.908, 14.561, -14.067], [-2.897, 8.646, -14.093], [-3.414, 5.087, -14.035], [1.513, 4.123, -12.63], [-4.425, 10.237, -12.688], [-7.745, 9.505, -12.687], [-5.764, 7.558, -12.488], [-6.303, 12.161, -12.476], [-0.651, 6.345, -12.41], [0.17, 1.358, -12.39], [-1.882, 3.469, -12.198], [-7.063, 14.816, -12.179], [-3.238, 6.924, -12.136], [-1.202, 8.897, -12.07], [-9.047, 12.613, -11.57], [-6.044, 9.983, -10.069], [2.052, 5.557, -9.923], [-2.066, 5.599, -9.926], [-6.078, 13.409, -9.815], [1.945, 2.527, -9.758], [-6.018, 6.547, -9.79], [0.008, 6.01, -8.399], [-8.022, 9.994, -8.39], [-4.046, 9.988, -8.382], [-4.006, 5.955, -8.341], [-0.054, 2.063, -8.266], [-8.009, 14.052, -8.285], [-8.01, 8.0, -7.046], [-8.038, 12.001, -7.048], [-4.014, 3.989, -7.028], [-3.953, 8.008, -7.05], [0.05, 0.025, -6.986], [-0.017, 4.052, -6.99], [-6.013, 12.0, -5.732], [-9.984, 12.008, -5.687], [-1.99, 7.997, -5.712], [-5.985, 7.994, -5.742], [2.007, 4.013, -5.712], [-2.018, 4.011, -5.707], [-6.003, 10.005, -4.164], [-10.005, 10.005, -4.164], [-2.001, 6.003, -4.164], [-6.003, 6.003, -4.164], [-10.005, 14.007, -4.164], [-2.001, 2.001, -4.164], [-4.002, 10.005, -2.616], [-8.004, 10.005, -2.616], [0.0, 6.003, -2.616], [-4.002, 6.003, -2.616], [-8.004, 14.007, -2.616], [0.0, 2.001, -2.616], [-8.004, 8.004, -1.308], [-8.004, 12.006, -1.308], [-4.002, 4.002, -1.308], [-4.002, 8.004, -1.308], [0.0, 0.0, -1.308], [0.0, 4.002, -1.308], [-6.003, 12.006, 0.0], [-10.005, 12.006, 0.0], [-2.001, 8.004, 0.0], [-6.003, 8.004, 0.0], [2.001, 4.002, 0.0], [-2.001, 4.002, 0.0], [-6.003, 10.005, 1.549], [-10.005, 10.005, 1.549], [-2.001, 6.003, 1.549], [-6.003, 6.003, 1.549], [-10.005, 14.007, 1.549], [-2.001, 2.001, 1.549], [-4.002, 10.005, 3.098], [-8.004, 10.005, 3.098], [0.0, 6.003, 3.098], [-4.002, 6.003, 3.098], [-8.004, 14.007, 3.098], [0.0, 2.001, 3.098], [-8.004, 8.004, 4.406], [-8.004, 12.006, 4.406], [-4.002, 4.002, 4.406], [-4.002, 8.004, 4.406], [0.0, 0.0, 4.406], [0.0, 4.002, 4.406], [-6.014, 12.031, 5.652], [-10.013, 12.032, 5.73], [-1.968, 7.914, 5.801], [-5.986, 7.966, 5.653], [1.989, 4.034, 5.715], [-2.014, 4.015, 5.776], [-6.04, 9.998, 7.102], [-6.077, 13.988, 7.224], [-5.88, 6.016, 7.226], [-9.953, 14.065, 7.266], [1.912, 6.001, 7.305], [-1.984, 5.918, 7.485], [-3.998, 10.094, 8.53], [-7.998, 9.955, 8.668], [-0.019, 1.935, 8.742], [-8.003, 13.898, 8.902], [-4.047, 5.952, 9.086], [0.081, 5.953, 9.184], [-3.534, 8.232, 9.813], [-4.386, 11.994, 9.912], [-11.415, 11.96, 9.96], [-1.078, 7.94, 10.055], [-8.482, 11.768, 10.105], [-0.293, 3.709, 10.251], [-6.586, 6.993, 11.917], [1.489, 2.914, 11.94], [-4.542, 8.974, 11.946], [-0.642, 0.796, 11.978], [-4.074, 6.328, 12.128], [0.869, 5.574, 12.138], [-1.908, 4.31, 12.12], [-10.019, 12.364, 12.35], [-7.922, 10.387, 12.367], [-5.179, 11.566, 12.374], [-1.102, 7.738, 12.424], [-7.152, 13.594, 12.542], [-6.325, 8.722, 13.905], [-2.775, 9.205, 13.893], [-0.281, 2.657, 13.898], [-8.78, 15.129, 13.982], [-1.492, 5.939, 14.381], [-3.462, 3.919, 14.461], [-9.529, 9.961, 14.62], [-7.542, 11.972, 14.648], [-4.295, 6.736, 14.85], [1.27, 5.136, 14.86], [-4.737, 11.163, 14.984], [-10.326, 12.735, 15.003], [-7.688, 14.127, 16.446], [-1.658, 8.089, 16.305], [-1.345, 3.808, 16.316], [-7.35, 9.764, 16.412], [1.46, 2.952, 16.696], [-4.506, 8.924, 16.678], [-0.541, 0.951, 16.697], [-6.505, 6.924, 16.684], [-9.234, 11.662, 17.412], [-3.246, 5.676, 17.282], [0.222, 6.22, 17.295], [-5.807, 12.223, 17.41], [1.803, 4.627, 18.958], [-4.197, 10.61, 18.97], [-0.904, 3.337, 18.92], [-6.914, 9.317, 19.01], [-8.136, 14.564, 19.023], [-2.12, 8.544, 18.908], [1.165, 1.266, 18.981], [-4.832, 7.26, 18.948], [0.213, 6.236, 20.537], [-5.801, 12.199, 20.631], [-3.226, 5.666, 20.539], [-9.256, 11.668, 20.632], [1.489, 2.94, 21.241], [-4.523, 8.939, 21.246], [-0.513, 0.938, 21.232], [-6.524, 6.941, 21.236], [-1.326, 3.781, 21.505], [-7.38, 9.771, 21.611], [-1.667, 8.116, 21.501], [-7.682, 14.102, 21.622]]}, "structure_relaxed_in_r2scan": {"lattice_angstrom": [[4.002, 4.002, 0.0], [-12.006, 12.006, 0.0], [2.683, -5.925, 38.12]], "species": ["Ge", "Ge", "Ge", "Ge", "Hf", "Hf", "Hf", "Hf", "Hf", "Hf", "Hf", "Hf", "P", "P", "P", "Hf", "Hf", "Hf", "Hf", "Ge", "P", "P", "P", "In", "In", "In", "In", "In", "In", "In", "P", "P", "P", "P", "P", "P", "Ga", "Ga", "Ga", "Ga", "Ga", "Ga", "P", "P", "P", "P", "P", "P", "In", "In", "In", "In", "In", "In", "P", "P", "P", "P", "P", "P", "Ga", "Ga", "Ga", "Ga", "Ga", "Ga", "P", "P", "P", "P", "P", "P", "In", "In", "In", "In", "In", "In", "P", "P", "P", "P", "P", "P", "Ga", "Ga", "Ga", "Ga", "Ga", "Ga", "P", "P", "P", "P", "P", "P", "In", "In", "In", "In", "In", "In", "P", "P", "P", "P", "P", "P", "Ga", "Ga", "Ga", "Ga", "Ga", "Ga", "P", "P", "P", "P", "Hf", "Hf", "Ge", "Hf", "Ge", "Hf", "P", "P", "Hf", "Hf", "Hf", "Hf", "Hf", "Hf", "Hf", "Hf", "Ge", "Ge", "Ge", "Ge", "Ge", "Ge", "Ge", "Ge", "Hf", "Hf", "Hf", "Hf", "Hf", "Hf", "Hf", "Hf", "Ge", "Ge", "Hf", "Hf", "Hf", "Hf", "Ge", "Ge", "Hf", "Hf", "Hf", "Hf", "Hf", "Hf", "Hf", "Hf", "Ge", "Ge", "Ge", "Ge"], "cartesian_positions_angstrom": [[-5.382, 7.065, -15.163], [-6.971, 12.639, -15.131], [-1.031, 6.625, -15.122], [0.603, 1.037, -15.088], [-4.171, 11.879, -14.835], [-6.168, 9.862, -14.793], [1.778, 5.813, -14.711], [-0.244, 3.824, -14.684], [-9.38, 11.09, -14.137], [-8.935, 14.543, -14.113], [-2.972, 8.633, -14.068], [-3.483, 5.071, -14.04], [1.44, 4.12, -12.741], [-4.487, 10.24, -12.728], [-7.773, 9.502, -12.704], [-5.803, 7.524, -12.471], [-6.283, 12.23, -12.48], [-0.751, 6.371, -12.435], [0.093, 1.273, -12.392], [-1.907, 3.451, -12.327], [-7.114, 14.816, -12.14], [-3.304, 6.871, -12.168], [-1.268, 8.88, -12.042], [-9.056, 12.672, -11.614], [-6.036, 9.841, -10.148], [2.095, 5.585, -9.943], [-1.996, 5.638, -9.882], [-6.066, 13.363, -9.787], [1.964, 2.53, -9.754], [-5.998, 6.537, -9.756], [0.067, 6.006, -8.361], [-7.99, 9.983, -8.406], [-4.066, 9.987, -8.396], [-3.971, 5.973, -8.32], [-0.025, 2.076, -8.239], [-7.999, 14.043, -8.267], [-8.007, 7.995, -7.054], [-8.021, 11.991, -7.046], [-3.996, 3.99, -7.021], [-3.952, 8.015, -7.042], [0.069, 0.031, -6.983], [0.007, 4.056, -6.966], [-6.003, 11.999, -5.726], [-9.967, 12.005, -5.681], [-1.983, 8.002, -5.71], [-5.987, 7.994, -5.738], [2.031, 4.012, -5.696], [-2.006, 4.015, -5.695], [-6.003, 10.005, -4.164], [-10.005, 10.005, -4.164], [-2.001, 6.003, -4.164], [-6.003, 6.003, -4.164], [-10.005, 14.007, -4.164], [-2.001, 2.001, -4.164], [-4.002, 10.005, -2.616], [-8.004, 10.005, -2.616], [0.0, 6.003, -2.616], [-4.002, 6.003, -2.616], [-8.004, 14.007, -2.616], [0.0, 2.001, -2.616], [-8.004, 8.004, -1.308], [-8.004, 12.006, -1.308], [-4.002, 4.002, -1.308], [-4.002, 8.004, -1.308], [0.0, 0.0, -1.308], [0.0, 4.002, -1.308], [-6.003, 12.006, 0.0], [-10.005, 12.006, 0.0], [-2.001, 8.004, 0.0], [-6.003, 8.004, 0.0], [2.001, 4.002, 0.0], [-2.001, 4.002, 0.0], [-6.003, 10.005, 1.549], [-10.005, 10.005, 1.549], [-2.001, 6.003, 1.549], [-6.003, 6.003, 1.549], [-10.005, 14.007, 1.549], [-2.001, 2.001, 1.549], [-4.002, 10.005, 3.098], [-8.004, 10.005, 3.098], [0.0, 6.003, 3.098], [-4.002, 6.003, 3.098], [-8.004, 14.007, 3.098], [0.0, 2.001, 3.098], [-8.004, 8.004, 4.406], [-8.004, 12.006, 4.406], [-4.002, 4.002, 4.406], [-4.002, 8.004, 4.406], [0.0, 0.0, 4.406], [0.0, 4.002, 4.406], [-6.012, 12.037, 5.656], [-10.016, 12.049, 5.728], [-1.978, 7.929, 5.8], [-5.99, 7.975, 5.662], [1.989, 4.045, 5.703], [-2.015, 4.03, 5.755], [-6.045, 10.004, 7.112], [-6.068, 14.004, 7.224], [-5.91, 6.019, 7.245], [-9.965, 14.09, 7.267], [1.913, 6.019, 7.282], [-2.019, 5.918, 7.476], [-4.026, 10.139, 8.57], [-8.001, 10.046, 8.68], [-0.036, 1.983, 8.736], [-8.008, 13.967, 8.88], [-4.072, 5.97, 9.107], [0.069, 5.959, 9.117], [-3.528, 8.241, 9.812], [-4.41, 12.091, 9.904], [-11.41, 12.023, 9.934], [-1.082, 7.91, 10.027], [-8.471, 11.886, 10.111], [-0.277, 3.786, 10.224], [-6.654, 6.922, 11.878], [1.492, 2.9, 11.957], [-4.441, 8.964, 11.992], [-0.631, 0.766, 11.976], [-4.197, 6.323, 12.088], [0.94, 5.508, 12.141], [-1.884, 4.291, 12.169], [-10.041, 12.378, 12.334], [-7.902, 10.384, 12.409], [-5.185, 11.492, 12.378], [-1.044, 7.662, 12.439], [-7.128, 13.5, 12.566], [-6.278, 8.652, 13.868], [-2.718, 9.177, 13.91], [-0.268, 2.615, 13.884], [-8.769, 15.082, 13.942], [-1.48, 5.942, 14.412], [-3.454, 3.928, 14.471], [-9.509, 9.924, 14.646], [-7.532, 11.947, 14.69], [-4.272, 6.722, 14.881], [1.273, 5.123, 14.909], [-4.719, 11.149, 15.018], [-10.33, 12.702, 15.028], [-7.704, 14.143, 16.411], [-1.654, 8.107, 16.297], [-1.307, 3.766, 16.278], [-7.301, 9.704, 16.371], [1.471, 2.935, 16.742], [-4.491, 8.909, 16.714], [-0.531, 0.936, 16.74], [-6.49, 6.908, 16.71], [-9.195, 11.595, 17.397], [-3.176, 5.641, 17.288], [0.195, 6.235, 17.296], [-5.826, 12.236, 17.403], [1.753, 4.652, 18.955], [-4.216, 10.632, 18.984], [-0.915, 3.332, 18.917], [-6.892, 9.314, 18.998], [-8.143, 14.562, 19.016], [-2.101, 8.545, 18.924], [1.204, 1.203, 18.98], [-4.784, 7.219, 18.956], [0.181, 6.241, 20.562], [-5.847, 12.228, 20.627], [-3.185, 5.627, 20.569], [-9.23, 11.601, 20.639], [1.483, 2.934, 21.197], [-4.506, 8.924, 21.242], [-0.526, 0.931, 21.187], [-6.508, 6.929, 21.22], [-1.298, 3.73, 21.549], [-7.356, 9.722, 21.618], [-1.68, 8.136, 21.534], [-7.741, 14.116, 21.636]]}}], "notes_on_the_results": {"notes": ["in cell 1 the two interfaces together are rich in the semiconductor's anions, as the search could choose among a face's endings and add atoms; a real contact with fewer to draw on could have another barrier", "a negative interface energy may mean that the two crystals gain by reacting, or may come from where a free chemical potential was put in its range. The barrier is that of the arrangements found, and another search could give a different one", "the search could add or remove atoms at the chemical potentials given, as if from a reservoir, and the interface energy includes what that gained; had the two crystals been their only source, with pure elements left over or the alloy's proportions shifted, the same cells would give 0.41 J/m², or less if those elements reacted in turn", "along (001) this ordered alloy is a stack of pure planes, and the search tried only three of each face's four endings, so which parent compound's layer meets the contact, and a surplus of up to a plane, may come from that limit or from only a slight preference"]}, "run_times": ["structure search with the learned potential PET-MAD (170 atoms): 705 s on 16 vCPUs (AMD EPYC).", "r²SCAN relaxation in our DFT code (170 atoms): 325 s on 16 vCPUs (AMD EPYC).", "r²SCAN single point in our DFT code (170 atoms): 1,240 s on 60 vCPUs (AMD EPYC)."]}